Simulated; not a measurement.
{"formula": "Nd3SbO7", "space_group": "Cmcm", "property": "electric field gradients and quadrupole couplings", "method": {"name": "r²SCAN", "program": "our DFT code", "known_error": "In our tests on 74 crystals, 83 quadrupole couplings of various elements lay typically 10% from the measured ones, and within 25% four times in five, though small ones can be far off."}, "notes": ["The gradients are for atoms at rest. Vzz is the tensor's principal value of largest size. A coupling is the size of eQVzz/h, for the isotope's tabulated quadrupole moment Q (Stone, IAEA, INDC(NDS)-0833, 2021). A site's number counts its element's sites in the structure's order.", "Spin–orbit coupling is left out, which can move the gradients at and beside Sb. In our tests it moved some heavy elements' by next to nothing, and Bi's in Bi₂Se₃ by over half.", "Any hyperfine field from the 4f moments of Nd is left out.", "The remaining notes are on the crystal's structure and ground state.", "Nd is calculated as trivalent, with its 4f electrons held in the core, so their moment and levels are left out. Its PAW file is pslibrary's, regenerated with an added f projector that was set by agreement with VASP.", "The gap in r²SCAN is usually too narrow, but the 4f levels that are left out, above all Pr's and Tb's, can really lie inside a wide gap, and make the real one narrower still.", "The ground state's values with spin–orbit coupling are our DFT code's without it, plus the changes that VASP finds in r²SCAN, since our DFT code can't add it with our PAW files that hold 4f electrons in the core."], "caution": "Some of these results are doubtful; see the notes after them.", "values": {"sites": {"Nd1": {"Vzz_1e21_V_per_m2": null}, "Nd2": {"Vzz_1e21_V_per_m2": null}, "Sb": {"Vzz_1e21_V_per_m2": 11.4, "asymmetry": 0.13, "Vzz_axis": "towards a neighbouring O", "isotope": "121Sb", "quadrupole_coupling_size_MHz": 150, "highest_NQR_line_MHz": 44.8}, "O1": {"Vzz_1e21_V_per_m2": 8.84, "asymmetry": 0.03, "isotope": "17O", "quadrupole_coupling_size_MHz": 5.47, "highest_NQR_line_MHz": 1.64}, "O2": {"Vzz_1e21_V_per_m2": -1.51, "asymmetry": 0.99, "isotope": "17O", "quadrupole_coupling_size_MHz": 0.937, "highest_NQR_line_MHz": 0.248}, "O3": {"Vzz_1e21_V_per_m2": 7.73, "asymmetry": 0.23, "isotope": "17O", "quadrupole_coupling_size_MHz": 4.79, "highest_NQR_line_MHz": 1.42}}}, "structure": {"cell": {"a": 10.939, "b": 7.546, "c": 7.664}, "sites": [["Nd", "4a", 0, 0, 0], ["Nd", "8g", 0.2267, 0.2939, 0.25], ["Sb", "4b", 0, 0.5, 0], ["O", "4c", 0, 0.4206, 0.25], ["O", "8g", 0.1317, 0.0212, 0.25], ["O", "16h", 0.1258, 0.3144, 0.5345]], "relaxed_in": "r²SCAN", "starting_structure": "a calculated one from the Materials Project"}, "ground_state": {"method": "r²SCAN", "program": "our DFT code", "energy_above_hull_meV_per_atom": 0, "magnetic_order_without_4f_moments": "none"}, "notes_on_the_results": {"notes": ["In 10²¹ V/m², Vzz comes out as −22.7 (asymmetry 0.96) at Nd1 and −19.6 (asymmetry 0.99) at Nd2. That isn't given as a value, since the 4f electrons are frozen as a round shell, which leaves out their own gradient.", "Among the atoms of Sb, Vzz lies along 2 different directions.", "By Löwdin's projections, Sb's p orbital along the axis of Vzz holds 0.59 electrons, and the two across it 0.60 each on average. These counts move charge from anions to cations, so they compare only between sites with like neighbours, and to about 0.03 electron. In our tests an imbalance of under 0.2 electron followed the gradient poorly.", "Where the asymmetry is near 1, Vzz's sign and axis say little."]}, "run_times": {"this_property": ["Our DFT code, r²SCAN single point with electric field gradients (22 atoms, 128 k-points): 28 s on 4 vCPUs (AMD EPYC).", "Our DFT code, r²SCAN single point (22 atoms, 128 k-points): 41 s on 4 vCPUs (AMD EPYC).", "Together these used 4.6 vCPU-minutes."]}}